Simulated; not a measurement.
{"formula": "YFe4B2", "space_group": "Cmmm", "property": "optical response and colour of a metal", "method": {"name": "r²SCAN", "program": "dft", "known_error": "In our tests on 21 metals, its reflectance near 633 nm missed the measured one by 4 percentage points in the median, but by 19 to 28 in copper, TiN and AuAl₂, and in an earlier test by 38 in VN."}, "notes": ["The spectrum is that of independent particles, without local fields or spin–orbit coupling. The free electrons' damping isn't calculated, but taken as 0.1 eV. The transitions between bands are smeared by 0.1 eV, and their lifetimes, which would smooth peaks and dips, are left out.", "A reflectance is a flat surface's at normal incidence, and the colour is that of its mirror reflection in daylight. They and ε are means over polarisations. The film is free-standing and has that mean ε, and the sunlight is AM1.5G. The sphere is far smaller than the wavelength, and a value for a range is a mean over photon energy.", "These are the figures of the magnetic order that is given, and can change much with that order. The plasma energy and colour can be far off if the moments are false.", "The lowest plasmon is taken as the first energy at which ε₁ rises through zero with an ε₂ under 2, or under 5 if that zero is sharp. The strongest peak of energy loss can lie far higher. Over 8 eV ε₁ often grazes zero, so the plasmon can be many eV wide, and another zero could have counted. Its energy hasn't been tested against measurement.", "The remaining notes are on the crystal's structure and ground state.", "r²SCAN puts the magnetic metals Cr, Fe and Co too low in energy beside many of their compounds, so one that has been made can seem unstable, most of all where that element is among its competing phases.", "r²SCAN can give a metal moments that are too large, or that the real one lacks, and can choose the wrong order."], "structure": {"cell": {"a": 3.456, "b": 13.801, "c": 3.456}, "sites": [["Y", "2a", 0, 0, 0], ["Fe", "4i", 0, 0.3231, 0], ["Fe", "4j", 0, 0.1772, 0.5], ["B", "4j", 0, 0.4151, 0.5]], "relaxed_in": "r²SCAN", "starting_structure": "a calculated one from the Alexandria database"}, "values": {"unscreened_plasma_energy_of_free_electrons_eV": 3.71, "least_unscreened_plasma_energy_over_polarisations_eV": 3.15, "polarisation_of_plasmon_and_onset": "along c", "lowest_plasmon_eV": 17.63, "interband_onset_eV": null, "reflectance_percent": {"450 nm": 51, "550 nm": 53, "633 nm": 58, "650 nm": 59}, "permittivity_at_633_nm": {"ε1": -5.1, "ε2": 18}, "interband_ε2": {"0.5 eV": 84, "0.75 eV": 84, "1 eV": 61, "1.25 eV": 33, "1.5 eV": 24, "2 eV": 18, "3 eV": 15, "5 eV": 6.7}, "plasmonic_quality_−ε1/ε2_at_633_nm": 0.28, "colour_CIELAB": {"L*": 78, "a*": 3, "b*": 3, "C*": 4}, "sunlight_absorbed_by_an_opaque_piece_percent": 37, "daylight_through_a_10_nm_film_percent": 27, "width_of_hyperbolic_range_eV": 0.0, "absorption_of_a_small_sphere_in_water_um2_per_um3": {"400 to 700 nm": 16, "700 to 1350 nm": 4.5}, "mean_interband_ε2_from_800_to_2500_nm": 57}, "ground_state": {"method": "r²SCAN", "program": "dft", "energy_above_hull_meV_per_atom": 111, "magnetic_order": "ferromagnetic"}, "notes_on_the_results": {"notes": ["The free electrons' plasma energy is 3.71 eV (3.9 along a, 3.1 along b and 4.0 along c). The plasmon is given for light polarised along c, where the crystal conducts best. That polarisation's ε₁ first rises through zero at 0.44 eV, but with an ε₂ of 91 that is too damped to count as a plasmon. The lowest zero that is sharp, or has little loss, is the plasmon at 17.63 eV.", "For light polarised along c, the ε₂ of the transitions between bands is already over 1 at 0.3 eV, the lowest energy that is looked at, so no onset is given. A clear window, in which it stays under 1 just above the plasmon, is looked for only where the plasmon lies under 5 eV.", "At 633 nm, depending on the polarisation, it reflects 59% along a, 55% along b and 60% along c, a contrast of 6 points by the unrounded values.", "The absorption of a small sphere of it in water has no strong, clear peak between 0.5 and 5 eV, but rises to 81 μm² per μm³ by 5 eV. The sphere's plasmon needs ε₁ near −3.5 and a small ε₂.", "From 3.54 eV to 4.32 eV, ε₁ is negative for one polarisation and positive for another, and that is the widest of several such stretches. But to count as hyperbolic it has to be larger in size than ε₂ in both, and no such range is 0.05 eV wide. Within that stretch it comes nearest at 3.84 eV, where ε is −3.7 + 11i along a, 2.2 + 10i along b and −3.7 + 10i along c."]}, "run_times": {"this_property": ["r²SCAN single point with independent-particle optics (7 atoms, 1,188 k-points, 594-point k-mesh for the optics, 99 bands, k·p interpolation between the k-points, spin-polarised): 42 s on 16 vCPUs (Intel Xeon)."]}}